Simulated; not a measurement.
{"formula": "Ca2WO5", "space_group": "C2", "property": "elastic stiffness", "method": {"name": "r²SCAN, from the stresses under strains of about 1% with the atoms relaxed, at 0 K", "program": "dft", "known_error": "In our tests of r²SCAN on semiconductors and insulators without moments, the bulk modulus was typically 6% from the measured one (167 crystals), and the shear modulus 4%, mostly too high (57)."}, "notes": ["The constants are the independent ones, in Voigt's notation, with x along a and y in the plane of a and b.", "The first three moduli are a polycrystal's, as Hill's means of Reuss's and Voigt's bounds, and they give the sound speeds and the Debye temperature. The hydrostatic bulk modulus is a single crystal's, in the limit of zero pressure. The minimum conductivity is Cahill's estimate of what vibrations alone would carry in the same solid fully disordered, at high temperature, and isn't the crystal's.", "An elastically stable crystal can still have unstable vibrations.", "The values leave out spin–orbit coupling.", "The remaining notes are on the crystal's structure and ground state.", "In a wide-gap oxide of Ti, V, Nb, Ta, Mo or W, the gap in r²SCAN is typically 0 to 15% below the measured edge of absorption, by our tests."], "caution": "Some of these results are doubtful; see the notes after them.", "structure": {"cell": {"a": 10.57, "b": 4.236, "c": 6.498, "beta": 124.25}, "sites": [["Ca", "4c", 0.1922, 0, 0.7394], ["W", "2a", 0, 0.0603, 0], ["O", "2a", 0, 0.4826, 0], ["O", "4c", 0.0452, 0.9809, 0.3191], ["O", "4c", 0.2107, -0.0008, 0.125]], "relaxed_in": "r²SCAN", "starting_structure": "a calculated one from the Alexandria database"}, "values": {"bulk_modulus_GPa": 85.3, "shear_modulus_GPa": 31.4, "young_modulus_GPa": 83.8, "poisson_ratio": 0.34, "elastically_stable": true, "elastic_constants_GPa": {"C11": 127, "C12": 59.5, "C13": 59.6, "C22": 99.7, "C23": 71.7, "C33": 189, "C44": 14.8, "C55": 52.5, "C66": 39.4, "C15": -20.6, "C25": 9.6, "C35": -14.2, "C46": -1.2}, "density_g_per_cm3": 4.75, "hydrostatic_bulk_modulus_GPa": 82.1, "bulk_modulus_bounds_GPa": [82.1, 88.6], "shear_modulus_bounds_GPa": [26.4, 36.3], "universal_anisotropy_index": 2.0, "bulk_over_shear_modulus": 2.72, "young_moduli_along_x_y_z_GPa": [77.6, 51.3, 128], "linear_compressibilities_along_x_y_z_per_TPa": [4.42, 6.09, 1.67], "longitudinal_sound_speed_km_per_s": 5.17, "transverse_sound_speed_km_per_s": 2.57, "mean_sound_speed_km_per_s": 2.88, "debye_temperature_K": 348, "minimum_lattice_thermal_conductivity_W_per_m_K": 0.94}, "ground_state": {"method": "r²SCAN", "program": "dft", "energy_above_hull_meV_per_atom": 71, "magnetic_order": "none"}, "notes_on_the_results": {"notes": ["The crystal is so anisotropic that its polycrystal's shear modulus, and what follows from that, is only a rough guide.", "The remaining notes are on the crystal's structure and ground state.", "Another structure of this formula, one from the Materials Project in space group P2_1/c, lies 29 meV per atom below the crystal."]}, "run_times": {"this_property": ["r²SCAN relaxation in a fixed cell for the elastic constants, 9 runs (8 atoms, 180 k-points): from 8 s (3 steps) to 19 s (6 steps) on 16 vCPUs (AMD EPYC), summing to 2.1 min."]}}